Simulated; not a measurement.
{"fragment": "H", "formula": "H", "covered_by": "CH3*, 6 in the cell, or 4.8 a nm²", "face": "tetragonal WSi₂(112)", "about": "Part of a network of reactions for the thermal atomic layer deposition of WSi2 on itself. The slab was cut from the crystal at rev-vdW-DF2's lattice (a = 3.226, c = 7.858 Å), and is 8.4 Å thick, with its lowest 57% of atoms held and Si outermost. In rev-vdW-DF2 it had the lowest surface energy of 19 endings of 9 low-index faces that aren't polar, each in its smallest cell, at chemical potentials midway between those of the film's equilibria with its two neighbouring solids. In rev-vdW-DF2's tests of this slab with Cl, CO and an adatom, a finer k-mesh than the energies' moved an energy of adsorption by up to 0.005 eV (0.3%), a wider cell (where the site was the same) by 0.04 eV (2.4%), and more held layers by 0.09 eV (5.5%), where the percentages are of those energies' mean size. Its outer atoms shift off their symmetric places, in patterns that lie within 0.02 eV a cell of one another. The film is taken to be this form of the crystal, though it may grow in another, or be amorphous.", "method": "Plane-wave PAW DFT in our DFT code. rev-vdW-DF2 made the structures and vibrations, from starts that learned potentials proposed, and r²SCAN+rVV10, optB88-vdW and RPBE are single points on those structures. optB88-vdW is close kin to rev-vdW-DF2, so their agreement shows little. RPBE has no dispersion, so it binds large fragments too weakly, to the slab and to each other. A star marks what is adsorbed. Energies are electronic, with no zero-point energy unless they say so. PET-MAD ran with D3 dispersion. The slab is W24Si60, with its lowest 48 atoms held, in a cell of 1.24 nm² by 25 Å, with a dipole correction. Its k-mesh is 2×2 shifted for structures and 3×3 for energies, which are extrapolated from a Gaussian smearing of 0.2 eV. Each energy had a search for lower electronic states. rev-vdW-DF2's also tested for a magnet, and the other methods have spin only where it found one. In a bond or a structure the slab's atoms are marked (s) and the layer's (l), and z is from the slab's highest atom under the layer alone. Atoms count as bonded within 1.22 times the sum of their covalent radii plus 0.1 Å, and hollows of different stacking aren't told apart. Wavenumbers are with the slab held still, so by the reduced mass the stretch of a bond to one of its atoms is too low, by up to about half where that atom is much the lighter. The layer is held still too, so the stretch of a heavy atom's bond to one of its light atoms can be several times too low. The layer's copies are spectators, and whatever the equation names is added to them. Every structure has that same count, which stay whole on the slab but are arranged anew, and its energy is taken against the layer alone, as its own search arranged it, which needn't be the lowest way. What is added can squeeze the spectators into the rest of a small cell, which can cost more than on a wide face at this coverage. Only a metal atom that is added, bare or in a complex, may bond to spectators, and not if one of its ligands is their like. Any other bond to one counts as another species, and so as another step. Whether such a layer would form, or last at a process's temperature, isn't tested here.", "the_layer_alone_in_rev-vdW-DF2": {"copies_by_their_bonds": {"C to 1 Si": 6}}, "known_errors": ["Against 9 binding energies of H, O and small molecules on Ru, Rh and Ir, derived from measurements, the mean absolute error was 0.33 eV (29% of the mean size) in rev-vdW-DF2, 0.49 (43%) in r²SCAN+rVV10, 0.33 (29%) in optB88-vdW and 0.29 (25%) in RPBE. In rev-vdW-DF2, all of them were too strong. RPBE's error is mostly that of NH₃ and two alkanes, which it binds too weakly or not at all. In rev-vdW-DF2, 7 differences between them of over 0.2 eV (0.61 on average) were 25% off, and 100% had the right sign. So rev-vdW-DF2 missed our pass mark (0.2 eV and 25%, with differences under 50% off and 85% right in sign). Trends between faces are barely tested. No measured case had a halogen, a precursor or a large ligand, or was on Mo or a compound.", "That check is of clean faces. Among spectators only two values were checked, water's binding among O on Ru and CO's barrier to burning among O on Rh (with 0.44 of a layer, against the measured 0.5), and the mean absolute error was 0.18 eV (20% of the mean size) in rev-vdW-DF2, 0.33 (37%) in r²SCAN+rVV10, 0.18 (21%) in optB88-vdW and 0.27 (30%) in RPBE. These are too few for a pass.", "A lower arrangement may exist. A fragment that is no step's reactant has seldom had such a start.", "Of 161 random states and tops on covered faces, a search twice as long from another seed found one lower by over 0.1 eV for 29 (18%), by 1.12 eV at most, and only a higher one for 25. It found one for 1 of the 2 that had none.", "In 14 random cases with no spin in the narrower cells, VASP's r²SCAN+rVV10 gave the saddles' heights over their two ends within 0.008 eV of this program's on average (1.0% of their mean size), and 0.04 eV at worst."], "search": "The learned potential PET-MAD relaxed 68 starts, and then 32 changes to the lowest. Some were set aside, as a spectator rose out of contact with the slab (6 starts). Another learned potential relaxed the lowest again. DFT relaxed 3 of the proposed structures.", "reaction": "0.5 H2(g) → H*", "its_energy_eV": {"covered": {"rev-vdW-DF2": -0.36, "r²SCAN+rVV10": -0.44, "optB88-vdW": -0.32, "RPBE": -0.21, "range": "0.23 eV, 69% of their mean size (0.12 eV without RPBE)", "signs": "agree"}, "clean": {"rev-vdW-DF2": -0.57, "r²SCAN+rVV10": -0.68, "optB88-vdW": -0.58, "RPBE": -0.52}}, "rise_from_the_clean_face_eV": {"rev-vdW-DF2": 0.21, "r²SCAN+rVV10": 0.25, "optB88-vdW": 0.26, "RPBE": 0.31, "range": "0.10 eV, 39% of their mean size (0.05 eV without RPBE)", "signs": "agree"}, "in_rev-vdW-DF2": {"bonded": "H to 1 W", "bonded_on_the_clean_face": "H to 1 Si", "bonds_to_the_slab_Å": {"H1–W(s)": [1.74]}, "bader_charge_e": -0.32, "work_function_eV": {"the_layer_alone": 4.12, "with_it": 4.09}, "wavenumbers_cm-1": "446 596 1874", "to_the_nearest_spectators_Å": ["H1–H(l) 2.48", "H1–C(l) 2.54", "H1–H(l) 4.30"], "structure_Å": "H1 0.00 0.00 0.47; W(s) 0.20 0.17 -1.25; H(l) 1.08 1.25 2.33; C(l) -1.47 -1.50 1.90; H(l) -3.58 1.58 2.25"}, "run_times": ["a search for a fragment's layers with the learned potential PET-MAD (156 atoms): 7,983 s on 16 vCPUs (AMD EPYC).", "anneals by molecular dynamics, and relaxations with a learned potential, and not DFT (108 atoms): 103 s on one shared H100.", "relaxations with a learned potential, and not DFT, 2 runs (108 to 109 atoms): 1 s each on one shared H100.", "rev-vdW-DF2 relaxation of a slab in our DFT code, 4 runs (108 to 109 atoms): 85 to 240 s each on 16 vCPUs (AMD EPYC, Intel Xeon).", "rev-vdW-DF2 single point on a slab in our DFT code, with a search for lower electronic states, 3 runs (108 to 109 atoms): 27 to 310 s each on 16 vCPUs (AMD EPYC).", "a search for a fragment's poses with the learned potential PET-MAD (85 atoms): 98 s on 16 vCPUs (AMD EPYC).", "a search for a fragment's poses among spectators with the learned potential PET-MAD (109 atoms): 324 s on 16 vCPUs (AMD EPYC).", "r²SCAN+rVV10 single point on a slab in our DFT code, with a search for lower electronic states, 2 runs (108 to 109 atoms): 169 to 224 s each on 16 vCPUs (AMD EPYC, Intel Xeon).", "optB88-vdW single point on a slab in our DFT code, with a search for lower electronic states, 2 runs (108 to 109 atoms): 52 to 63 s each on 16 vCPUs (AMD EPYC).", "RPBE single point on a slab in our DFT code, with a search for lower electronic states, 2 runs (108 to 109 atoms): 42 to 45 s each on 16 vCPUs (AMD EPYC, Intel Xeon).", "rev-vdW-DF2 force constants of an adsorbate by finite differences in our DFT code (109 atoms): 109 s on 16 vCPUs (AMD EPYC)."]}